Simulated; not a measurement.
{"formula": "Au2InAlTe4", "space_group": "I-4", "property": "band gap under pressure", "method": {"name": "r²SCAN+rVV10, from cells of slightly less and more volume with the shape and atoms relaxed, at 0 K", "program": "dft", "known_error": "In our tests of r²SCAN on nine mostly stiff crystals without moments, the gap's dE/d ln V was on average 1.0 eV from the measured one and its dE/dP 7 meV per GPa, though a soft crystal's error per GPa can be many times that."}, "notes": ["The remaining notes are on the crystal's structure and ground state.", "The ground state's two gaps alone don't show whether spin–orbit coupling has inverted the bands.", "Without spin–orbit coupling, a narrow gap in r²SCAN+rVV10 of a compound of Sb, Te, Hg or Tl can be too wide as well as too narrow.", "With spin–orbit coupling a gap in r²SCAN+rVV10 is usually too narrow, unless the bands are inverted, so it needn't be nearer the real one than the gap without."], "caution": "Some of these results are doubtful; see the notes after them.", "values": {"gap_slope_with_pressure_meV_per_GPa": 73.9, "gap_slope_with_log_volume_eV": -4.08, "least_direct_gap_slope_with_log_volume_eV": -4.08, "hydrostatic_bulk_modulus_GPa": 55.2}, "structure": {"cell": {"a": 6.312, "c": 12.503}, "sites": [["Au", "2a", 0, 0, 0], ["Au", "2c", 0, 0.5, 0.25], ["In", "2b", 0, 0, 0.5], ["Al", "2d", 0, 0.5, 0.75], ["Te", "8g", 0.2375, 0.2502, 0.8694]], "relaxed_in": "r²SCAN+rVV10", "starting_structure": "a calculated one from the Open Quantum Materials Database"}, "ground_state": {"method": "r²SCAN+rVV10", "program": "dft", "energy_above_hull_meV_per_atom": 46, "band_gap_eV": 0.21, "band_gap_with_spin_orbit_eV": 0.05, "magnetic_order": "none"}, "notes_on_the_results": {"notes": ["With 1% less and more volume (steps of 0.01 in ln V), and the shape and atoms relaxed, the pressure changes by +0.57 and −0.54 GPa, which is a bulk modulus of 55.2 GPa. Each 1% of volume changes a by 0.33% and c by 0.34%.", "The r²SCAN+rVV10 gap changes by +41 meV when squeezed and by −40 meV when stretched, so dE/d ln V is −4.08 eV and dE/dP is 73.9 meV per GPa.", "The gap stays direct, so the least direct gap has nearly the same slope.", "Spin–orbit coupling more than halves the gap in r²SCAN+rVV10, so these values, which leave it out, may be far off."]}, "run_times": {"this_property": ["r²SCAN+rVV10 relaxation in a fixed cell, 5 runs (8 atoms, 144 k-points): from 9 s (1 step) to 14 s (3 steps) on 16 vCPUs (AMD EPYC), summing to 57 s.", "r²SCAN+rVV10 single point with band energies, 3 runs (8 atoms, 5×5×5 k-mesh, bands at 80 k-points): 11 to 13 s each on 16 vCPUs (AMD EPYC), summing to 37 s.", "Together these used 25 vCPU-minutes."]}}